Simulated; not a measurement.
{"formula": "PdPt2Cu6", "space_group": "R-3m", "property": "orbital make-up of the electronic states", "method": {"name": "r²SCAN, with Löwdin's projections of the states", "program": "our DFT code", "known_error": "In our tests on 61 crystals, our DFT code and VASP agreed within 0.05 eV on a centre and 1 point on a share nine times in ten, but another choice of orbitals often changes a share by 10 to 60% of itself, and typically moves a centre by 0.1 eV, or by 0.3 for an early metal's d and 0.7 for a metal's p."}, "notes": ["Our DFT code projects the states on free atoms' orbitals, made orthogonal by Löwdin's method, and our own script averages over energy, so counts and shares are approximate.", "A shell's centre is the mean energy of the middle 80% of its filled states, over all its element's atoms, and its marks are the means around their 10% and 90% points. Its count includes its share of the bonds, so a formally empty shell has one too.", "Energies are from the Fermi level, and states are counted down to −12 eV. A shell may have gaps between its marks, so its centre is a mean and needn't be a level. Weight in a distant band can pull a mark far out, and the centre too.", "Densities of states are of both spins, and are converged to about 5%, except beside narrow peaks and in dips. Those at the Fermi level are averaged over about 0.1 eV, so beside a steep edge they take in its tail.", "The rest of the states lies in shells that aren't named, such as most elements' outer s, or in no orbital, as between the atoms. Most metals' empty p shells aren't projected on, so their neighbours' counts and shares take in part of that weight.", "These states are calculated without spin–orbit coupling, which would split Pt 5d."], "values": {"filled_shells": {"Pd 4d": {"electrons_per_atom": 9.5, "centre_eV": -2.74, "lower_mark_eV": -5.1, "upper_mark_eV": -0.8}, "Pt 5d": {"electrons_per_atom": 9.2, "centre_eV": -3.01, "lower_mark_eV": -5.3, "upper_mark_eV": -0.7}, "Cu 3d": {"electrons_per_atom": 9.8, "centre_eV": -2.54, "lower_mark_eV": -4.2, "upper_mark_eV": -1.1}}, "states_at_the_fermi_level_per_eV_per_atom": 0.37, "mean_states_per_eV_per_atom_in_ranges_from_the_fermi_level": {"−1.5 to 0 eV": 1.42, "−0.3 to 0 eV": 0.44, "0 to 0.3 eV": 0.34, "0 to 1.5 eV": 0.29}, "shares_at_the_fermi_level_percent": {"Cu 3d": 26, "Pt 5d": 26, "Pd 4d": 10, "the rest": 38}, "states_at_the_fermi_level_per_eV_per_atom_of_its_element": {"Pd 4d": 0.34, "Pt 5d": 0.42, "Cu 3d": 0.14}}, "structure": {"cell": {"a": 7.141, "c": 7.882}, "sites": [["Pd", "3a", 0, 0, 0], ["Pt", "6c", 0, 0, 0.3328], ["Cu", "18g", 0.3334, 0, 0.5]], "relaxed_in": "r²SCAN", "starting_structure": "a calculated one from the Alexandria database"}, "ground_state": {"method": "r²SCAN", "program": "our DFT code", "energy_above_hull_meV_per_atom": 78, "magnetic_order": "none"}, "notes_on_the_results": {"notes": ["Within 1.5 eV of the Fermi level the density of states, per eV and atom and averaged over about 0.1 eV, is highest (2.64) at −0.85 eV. It stays above half of that from −1.18 to −0.63 eV. Within 1.5 eV of the Fermi level it is lowest (0.21) at +1.30 eV."]}, "run_times": {"this_property": ["Our DFT code, r²SCAN single point with density of states (9 atoms, 7×7×7 k-mesh, 14×14×14 k-mesh for the density of states): 21 s on 16 vCPUs (Intel Xeon)."]}}